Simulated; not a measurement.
{"formula": "MnVS3", "space_group": "P2_1/m", "property": "altermagnetism and spin splitting", "method": {"name": "r²SCAN", "program": "dft", "known_error": "Its classing of a given order agreed with a second analysis for all 137 antiferromagnets in our tests, so it is as sure as the calculated order and structure."}, "notes": ["In the calculated order, spins are opposed in all of the Mn–V pairs at 3.07 Å and in none of the V–V pairs at 3.10 Å. The real crystal's pattern can be another.", "The remaining notes are on the crystal's structure and ground state.", "Without a U, r²SCAN can turn an insulating sulfide or selenide with moments into a metal, as r²SCAN did GaV₄S₈ in our tests, though most such metals had no gap in HSE06 either.", "r²SCAN can give a metal moments that are too large, or that the real one lacks, and can choose the wrong order."], "structure": {"cell": {"a": 6.057, "b": 3.519, "c": 8.457, "beta": 102.9}, "sites": [["Mn", "2e", 0.2234, 0.25, 0.4828], ["V", "2e", 0.3869, 0.25, 0.8535], ["S", "2e", 0.5291, 0.25, 0.3377], ["S", "2e", 0.7487, 0.25, 1.0046], ["S", "2e", 0.996, 0.25, 0.6733]], "relaxed_in": "r²SCAN", "starting_structure": "a calculated one from the Alexandria database"}, "values": {"is_altermagnet": false, "largest_spin_moment_within_a_sphere_μB": 3.67}, "ground_state": {"method": "r²SCAN", "program": "dft", "energy_above_hull_meV_per_atom": 39, "magnetic_order": "antiferromagnetic"}, "notes_on_the_results": {"notes": ["It isn't an altermagnet, since a translation takes one spin's atoms to the other's, which makes the two spins' bands the same at every k-point. None of the orders that were searched is one."]}}